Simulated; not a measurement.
{"formula": "Nb6PtAg", "space_group": "Pm-3", "property": "relaxed structure and formation energy", "method": {"name": "r²SCAN", "program": "dft", "known_error": "On alloys and other crystals with few anions or none in our tests, it missed measured formation enthalpies by 0.05 eV per atom and volumes by 1.5% on average. Its competing phases and elements may have used any of our builds. Put on one zero, their energies agreed within 0.13 meV per atom in nine of ten, but about one magnetic run in fifty ended in another state."}, "notes": ["A learned potential took the relaxation's first steps, and DFT finished it. No distortion of lower symmetry was looked for, except any that an order of spins or orbitals brings, so the crystal may be unstable against one.", "The values with spin–orbit coupling rest on a further run, with no atom moved. All the others leave it out.", "The hull is built from a list of measured and predicted phases of these elements, in the same method. Most of those were relaxed by a learned potential and then loosely by DFT, which in a few left the potential's cell as it was.", "In our tests the cohesive energies of 22 transition metals missed by 0.4 eV per atom on average, and a compound carries its elements' errors in proportion.", "The states at the Fermi level are averaged over about 0.1 eV.", "The formation energy is relative to bcc Nb, fcc Pt and fcc Ag.", "Our list of phases has no other structure of this formula, so none was compared."], "values": {"formation_energy_eV_per_atom": -0.142, "energy_above_hull_meV_per_atom": 108, "cohesive_energy_eV_per_atom": 6.03, "band_gap_eV": 0.0, "states_at_fermi_level_per_eV_per_atom": 1.15, "unenhanced_sommerfeld_coefficient_mJ_per_K2_per_mol_of_atoms": 2.71, "density_g_per_cm3": 10.18, "volume_Å3_per_atom": 17.54, "magnetic_order": "none", "formation_energy_with_spin_orbit_eV_per_atom": -0.147, "band_gap_with_spin_orbit_eV": 0.0, "states_at_fermi_level_with_spin_orbit_per_eV_per_atom": 1.15, "dimensions_of_bonding": 3, "is_polar": false, "nearest_neighbours_Å": {"Nb–Nb": 2.55, "Nb–Pt": 2.89, "Nb–Ag": 2.92}, "neighbours": {"Nb": "10 Nb (1 at 2.55, 1 at 2.65 and 8 at 3.18 Å), 2 Pt at 2.89 Å and 2 Ag at 2.92 Å", "Pt": "12 Nb at 2.89 Å [icosahedron]", "Ag": "12 Nb at 2.92 Å [icosahedron]"}, "lowest_mixture_of_other_formulas": [{"formula": "Nb7Pt", "space_group": "F4_132", "share_of_atoms": 0.625, "formation_energy_eV_per_atom": -0.252, "structure_is_from": "our own calculations"}, {"formula": "Nb13Pt3", "space_group": "Fm-3", "share_of_atoms": 0.25, "formation_energy_eV_per_atom": -0.37, "structure_is_from": "our own calculations"}, {"formula": "Ag", "share_of_atoms": 0.125}], "energy_above_that_mixture_meV_per_atom": 108}, "structure": {"cell": {"a": 5.196}, "sites": [["Nb", "6f", 0.2452, 0, 0.5], ["Pt", "1a", 0, 0, 0], ["Ag", "1b", 0.5, 0.5, 0.5]], "relaxed_in": "r²SCAN", "before_relaxation": {"source": "a guess, made by putting other elements into another crystal's structure, and relaxing or resizing it with learned potentials", "space_group": "Pm-3", "cell": {"a": 5.203}, "sites": [["Nb", "6f", 0.249, 0, 0.5], ["Pt", "1a", 0, 0, 0], ["Ag", "1b", 0.5, 0.5, 0.5]]}}, "notes_on_the_results": {"notes": ["The relaxed crystal is itself among the listed phases, one built by analogy with a form of Nb₆PtAu.", "No lower state came from starting with parallel or opposed spins."]}, "run_times": {"relaxation_and_ground_state": ["The learned potential PET-MAD, first guess at the structure, which DFT may not use (8 atoms): 8 s on 4 vCPUs (AMD EPYC).", "r²SCAN single point, 13 runs (8 atoms): from 6 s to 33 s (both of those: 250 k-points, spin-polarised, light settings) on 4 vCPUs (Intel Xeon), summing to 3.5 min.", "r²SCAN single point, 4 runs (16 atoms, spin-polarised, light settings): from 9 s (5×5×5 k-mesh) to 40 s (128 k-points) on 16 vCPUs, summing to 84 s.", "r²SCAN relaxation (8 atoms, 250 k-points, 5 steps): 11 s on 4 vCPUs (Intel Xeon).", "r²SCAN single point with band energies (8 atoms, 432 k-points, bands at 100 k-points): 16 s on 4 vCPUs (Intel Xeon).", "r²SCAN single point with density of states (8 atoms, 128 k-points, 1,024-point k-mesh for the density of states): 11 s on 4 vCPUs (Intel Xeon).", "r²SCAN+SOC single point with density of states (8 atoms, 128 k-points, 1,024-point k-mesh for the density of states): 15 s on 16 vCPUs (Intel Xeon).", "Together these used 44 vCPU-minutes."]}}